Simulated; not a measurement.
{"formula": "BaSnS2", "space_group": "Pmn2_1", "property": "Bader charges", "method": {"name": "r²SCAN+rVV10, with Bader's analysis of the density", "program": "our DFT code", "known_error": "In our tests on over 100 crystals, our DFT code's and VASP's mean charges of an element differed by 0.01 e in the median, and by about 0.3 e at most, in perchlorates, where our DFT code's match a calculation with all the electrons."}, "notes": ["Sites are numbered by element in the order of the structure's list, and are given only where an element's atoms differ by 0.05 e or more.", "A Bader charge is not an oxidation state: in a salt it's usually smaller, and in an alloy it also counts how the atoms share the space.", "Our own script averages the atoms' charges, and gives any maximum of the density on a bond between two like atoms of a non-metal or metalloid to those atoms.", "The values leave out spin–orbit coupling."], "caution": "The crystal's structure or ground state is in some doubt; see the notes after the results.", "values": {"mean_charges_e": {"Ba": 1.45, "Sn": 0.97, "S": -1.21}, "charges_of_unlike_sites_e": {"S1": -1.05, "S2": -1.36}, "mean_basin_volumes_Å3": {"Ba": 26.2, "Sn": 25.5, "S": 31.1}}, "structure": {"cell": {"a": 4.239, "b": 11.808, "c": 4.549}, "sites": [["Ba", "2a", 0, 0.1425, 0], ["Sn", "2a", 0, 0.6285, 0.1316], ["S", "2a", 0, 0.3954, 0.2823], ["S", "2a", 0, 0.8749, 0.9914]], "relaxed_in": "r²SCAN+rVV10", "starting_structure": "a calculated one from the Open Quantum Materials Database"}, "ground_state": {"method": "r²SCAN+rVV10", "program": "our DFT code", "energy_above_hull_meV_per_atom": 106, "magnetic_order": "none"}, "notes_on_the_results": {"notes": ["The remaining notes are on the crystal's structure and ground state.", "The crystal lies 106 meV per atom above another structure of this formula, a measured one (COD 2106986) in space group P2_1/c.", "At its size, the gap in r²SCAN+rVV10 is typically 20 to 40% too narrow, by our tests, and can be under half the real one."]}, "run_times": {"this_property": ["Our DFT code, r²SCAN+rVV10 single point with Bader charges (8 atoms, 168 k-points): 25 s on 4 vCPUs (Intel Xeon)."]}}